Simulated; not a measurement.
{"series": "Crystals in Immm with 2 Pt and 1 X in the primitive cell (further candidates)", "what_changes": "the element X, and at times its site or the structure's type", "about": "These values are gathered from the members' own records, and the series may have further members that aren't given here. A pair of members is compared in the methods that have both. The methods disagree on it if two put it in opposite orders, each by more than any stated margin, and it's otherwise too close to tell if one is within that margin. Signs are counted likewise. A percentage is null where the mean size is within the margin. Agreement between methods doesn't show that they're right.", "quantities": [{"quantity": "the mean ρλ at 295 K, in 1e-16 Ω m²", "methods_and_checks": ["Plane-wave PAW DFT, on perfect crystals, each at its functional's own 0 K lattice."], "members": [{"member": "MoPt2 (space group Immm)", "note": "Its lattice has imaginary harmonic phonons at 295 K in r²SCAN, RPBE and r²SCAN with spin–orbit coupling, of up to 11i meV. Whether the real crystal keeps this structure wasn't calculated. In HSE06 the program warned of a possible lower state, with a gap or unpaired spins, though true metals can get that warning too. A search of the primitive cell found none.", "r²SCAN": 8.4, "PBEsol": 8.26, "RPBE": 8.59, "r²SCAN with spin–orbit coupling": 8.95, "LAK": 8.44, "TASK": 8.37, "HSE06": 8.62}, {"member": "WPt2 (space group Immm)", "note": "In HSE06 the program warned of a possible lower state, with a gap or unpaired spins, though true metals can get that warning too. A search of the primitive cell found none.", "r²SCAN": 8.86, "PBEsol": 8.73, "RPBE": 9.11, "r²SCAN with spin–orbit coupling": 9.39, "LAK": 9.02, "TASK": 8.91, "HSE06": 9.37}], "agreement": {"margin": 0.05, "all methods": {"on_each_member's_sign": {"agree": 2, "disagree": 0}, "on_each_pair's_order": {"agree": 1, "disagree": 0}}, "PBEsol against r²SCAN": {"on_each_member's_sign": {"agree": 2, "disagree": 0}, "on_each_pair's_order": {"agree": 1, "disagree": 0}, "mean_difference": -0.135, "mean_absolute_difference_as_percent_of_the_mean_size": 1.6, "mean_absolute_difference_in_changes_between_members_as_percent_of_their_mean_size": 2.2}, "RPBE against r²SCAN": {"on_each_member's_sign": {"agree": 2, "disagree": 0}, "on_each_pair's_order": {"agree": 1, "disagree": 0}, "mean_difference": 0.22, "mean_absolute_difference_as_percent_of_the_mean_size": 2.5, "mean_absolute_difference_in_changes_between_members_as_percent_of_their_mean_size": 13.0}, "r²SCAN with spin–orbit coupling against r²SCAN": {"on_each_member's_sign": {"agree": 2, "disagree": 0}, "on_each_pair's_order": {"agree": 1, "disagree": 0}, "mean_difference": 0.54, "mean_absolute_difference_as_percent_of_the_mean_size": 6.3, "mean_absolute_difference_in_changes_between_members_as_percent_of_their_mean_size": 4.3}, "LAK against r²SCAN": {"on_each_member's_sign": {"agree": 2, "disagree": 0}, "on_each_pair's_order": {"agree": 1, "disagree": 0}, "mean_difference": 0.1, "mean_absolute_difference_as_percent_of_the_mean_size": 1.2, "mean_absolute_difference_in_changes_between_members_as_percent_of_their_mean_size": 26.1}, "TASK against r²SCAN": {"on_each_member's_sign": {"agree": 2, "disagree": 0}, "on_each_pair's_order": {"agree": 1, "disagree": 0}, "mean_difference": 0.01, "mean_absolute_difference_as_percent_of_the_mean_size": 0.5, "mean_absolute_difference_in_changes_between_members_as_percent_of_their_mean_size": 17.4}, "HSE06 against r²SCAN": {"on_each_member's_sign": {"agree": 2, "disagree": 0}, "on_each_pair's_order": {"agree": 1, "disagree": 0}, "mean_difference": 0.365, "mean_absolute_difference_as_percent_of_the_mean_size": 4.2, "mean_absolute_difference_in_changes_between_members_as_percent_of_their_mean_size": 63.0}}}, {"quantity": "the bulk's mean phonon-limited resistivity at 295 K, in µΩ cm", "methods_and_checks": ["Plane-wave PAW DFT, on perfect crystals, each at its functional's own 0 K lattice. The linearised Boltzmann equation was solved with harmonic phonons and their couplings from density-functional perturbation theory. It leaves out thermal expansion, anharmonicity, defects, and scattering by other electrons or by spins. A mean resistivity is that of the mean conductivity. A mean free path is the Fermi surface's ρλ over the resistivity, unless it's weighted by the current. This method missed its lab check. At room temperature the main method differed from the measured phonon-limited resistivities of 10 compounds by a factor of 1.6 on average (7 too low). Studies of one compound can differ by 70%. It differed from 16 less certain values, most of which include defects' resistance, by a factor of 1.9 on average (15 too low)."], "members": [{"member": "MoPt2 (space group Immm)", "note": "Its lattice has imaginary harmonic phonons at 295 K in r²SCAN, RPBE and r²SCAN with spin–orbit coupling, of up to 11i meV. Whether the real crystal keeps this structure wasn't calculated.", "PBEsol": 13.8}, {"member": "WPt2 (space group Immm)", "r²SCAN": 16.0, "PBEsol": 13.6, "RPBE": 17.1, "r²SCAN with spin–orbit coupling": 18.7}]}, {"quantity": "the mean resistivity of a 10 nm square line with diffuse walls at 295 K, in µΩ cm", "methods_and_checks": ["Plane-wave PAW DFT, on perfect crystals, each at its functional's own 0 K lattice. Each film or square line is a flawless single crystal at 295 K, with the bulk's bands, and with walls that are assumed to scatter every electron diffusely. Grain boundaries, liners, surface states and confinement are left out, so the narrowest widths only show that model's limit. It's solved in the relaxation-time approximation, in which each state takes the transport time of the nearest patch of the Fermi surface in the bulk's full Boltzmann solution for scattering by phonons. A mean is over 192 evenly spread orientations, as for long grains in series. This model passed its lab check on elemental metals' films. With diffuse faces the main method differed from 16 measured rises in resistivity of thin single-crystal films, of 6 elemental metals and nearly all from one laboratory, by 39% on average (12 too low), where our limit for passing is 50%, and gave about half of the one magnet's. It differed from 12 less certain values by a factor of 1.5 on average. An earlier study of this model missed a stricter limit on more films. Lines are unchecked. No compound has a firm check."], "members": [{"member": "MoPt2 (space group Immm)", "note": "Its lattice has imaginary harmonic phonons at 295 K in r²SCAN, RPBE and r²SCAN with spin–orbit coupling, of up to 11i meV. Whether the real crystal keeps this structure wasn't calculated.", "PBEsol": 27.8}, {"member": "WPt2 (space group Immm)", "r²SCAN": 35.5, "PBEsol": 31.7, "RPBE": 37.1, "r²SCAN with spin–orbit coupling": 44.1}]}]}